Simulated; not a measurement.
{"formula": "ThIr", "space_group": "Cmcm", "property": "electric field gradients and quadrupole couplings", "method": {"name": "r²SCAN", "program": "dft", "known_error": "These runs use's own PAW data, which differ from the ground state's."}, "notes": ["The gradients are for atoms at rest. Vzz is the tensor's principal value of largest size. A coupling is the size of eQVzz/h, for the isotope's tabulated quadrupole moment Q (Stone, IAEA, INDC(NDS)-0833, 2021).", "Spin–orbit coupling is left out, which can move the gradients at and beside Th and Ir. In our tests it moved some heavy elements' by next to nothing, and Bi's in Bi₂Se₃ by over half.", "We haven't compared a gradient at Th with measurement, so the known error doesn't cover it."], "caution": "Some of these results are doubtful; see the notes after them.", "structure": {"cell": {"a": 3.917, "b": 11.468, "c": 4.177}, "sites": [["Th", "4c", 0, 0.1365, 0.25], ["Ir", "4c", 0, 0.4018, 0.25]], "relaxed_in": "r²SCAN", "starting_structure": "a calculated one from the Materials Project"}, "values": {"sites": {"Th": {"Vzz_1e21_V_per_m2": -6.01, "asymmetry": 0.99, "isotope": "229Th", "quadrupole_coupling_size_MHz": 452, "highest_NQR_line_MHz": 120}, "Ir": {"Vzz_1e21_V_per_m2": -25.7, "asymmetry": 0.64, "Vzz_axis": "along b (towards a neighbouring Th)", "isotope": "191Ir", "quadrupole_coupling_size_MHz": 507, "highest_NQR_line_MHz": 270}}}, "ground_state": {"method": "r²SCAN", "program": "dft", "energy_above_hull_meV_per_atom": 0, "magnetic_order": "none"}, "notes_on_the_results": {"notes": ["By Löwdin's projections in the DFT code, Ir's d orbitals hold 8.03 electrons, and dxy + dx²−y² − (dxz + dyz)/2 − dz² is +0.02, with z along the axis of Vzz. These counts move charge from anions to cations, so they compare only between sites with like neighbours, and to about 0.03 electron. A positive imbalance makes Vzz more positive, but uneven p orbitals, which aren't counted, often outweigh it.", "The gradient at Ir is less sure than the known error says.", "At Th, a coarser mesh of k-points may change the gradient by up to a quarter, or by 0.04 × 10²¹ V/m² where it is small.", "Where the asymmetry is near 1, Vzz's sign and axis say little.", "The remaining notes are on the crystal's structure and ground state.", "Learned potentials relaxed some other structures of this formula and put them higher, and DFT didn't calculate them, so one may still be lower."]}, "run_times": {"this_property": ["r²SCAN single point with electric field gradients (4 atoms, 11,172 k-points): 3.5 min on 4 vCPUs (Intel Xeon).", "r²SCAN single point with electric field gradients on a coarser k-mesh as a check (4 atoms, 4,200 k-points): 80 s on 4 vCPUs (Intel Xeon).", "r²SCAN single point (4 atoms, 2,112 k-points): 37 s on 4 vCPUs (AMD EPYC).", "Together these used 22 vCPU-minutes."]}}